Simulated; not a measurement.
{"formula": "MnAs2Te4", "space_group": "C2/m", "property": "band gap and magnetic moments under pressure", "method": {"name": "r²SCAN+rVV10, from cells of slightly less and more volume with the shape and atoms relaxed, at 0 K", "program": "dft", "known_error": "In our tests of r²SCAN on nine mostly stiff crystals without moments, the gap's dE/d ln V was on average 1.0 eV from the measured one and its dE/dP 7 meV per GPa, though a soft crystal's error per GPa can be many times that, and those tests say nothing of a magnet's slopes."}, "notes": ["Its molecules, chains or layers are only weakly bound to one another, so the modulus, and any slope per GPa, is rough.", "The slopes leave out spin–orbit coupling, which can change them.", "The remaining notes are on the crystal's structure and ground state.", "Without a U, the gap in r²SCAN+rVV10 of a compound with moments on an open d shell can be several times too narrow.", "r²SCAN+rVV10 can choose the wrong magnetic order, or give one to a crystal that really has none."], "caution": "Some of these results are doubtful; see the notes after them.", "values": {"gap_slope_with_pressure_meV_per_GPa": -28.3, "gap_slope_with_log_volume_eV": 0.77, "least_direct_gap_slope_with_log_volume_eV": -1.29, "log_moment_slope_with_log_volume": 0.03, "hydrostatic_bulk_modulus_GPa": 27.2}, "structure": {"cell": {"a": 13.848, "b": 4.061, "c": 15.848, "beta": 116.99}, "sites": [["Mn", "2a", 0, 0, 0], ["Mn", "2c", 0, 0, 0.5], ["As", "4i", 0.2332, 0, 0.3823], ["As", "4i", 0.3601, 0, 0.126], ["Te", "4i", 0.0134, 0, 0.1818], ["Te", "4i", 0.1832, 0, 0.6839], ["Te", "4i", 0.3333, 0, 0.9499], ["Te", "4i", 0.3962, 0, 0.5582]], "relaxed_in": "r²SCAN+rVV10", "starting_structure": "a guess, made by putting other elements into a known structure and scaling its cell"}, "ground_state": {"method": "r²SCAN+rVV10", "program": "dft", "energy_above_hull_meV_per_atom": 41, "band_gap_eV": 0.51, "band_gap_with_spin_orbit_eV": 0.46, "magnetic_order": "antiferromagnetic"}, "notes_on_the_results": {"notes": ["With 2% less and more volume (steps of 0.02 in ln V), and the shape and atoms relaxed, in the same magnetic order, the pressure changes by +0.59 and −0.50 GPa, which is a bulk modulus of 27.2 GPa. Each 1% of volume changes a by 0.29%, b by 0.14% and c by 0.53%, and the angles too.", "The r²SCAN+rVV10 gap changes by −16 meV when squeezed and by +14 meV when stretched, so dE/d ln V is 0.77 eV and dE/dP is −28.3 meV per GPa.", "The least direct gap changes by +25 meV when squeezed and by −26 meV when stretched, so its dE/d ln V is −1.29 eV and its dE/dP is 47.6 meV per GPa.", "The integral of the spin density's size, which is 0.70 μB per atom, changes by −0.08% when squeezed and by +0.06% when stretched, so d ln m/d ln V is 0.03.", "A slope of under 1 eV in the volume is within the method's error, so even its sign is unsure.", "The remaining notes are on the crystal's structure and ground state.", "Another structure of this formula, one built by analogy in space group R-3m, lies 8 meV per atom below the crystal."]}, "run_times": {"this_property": ["r²SCAN+rVV10 relaxation in a fixed cell, 9 runs (28 atoms, 56 k-points, spin-polarised): from 30 s (1 step) to 2.3 min (6 steps) on 16 vCPUs, summing to 11 min.", "r²SCAN+rVV10 single point with band energies, 3 runs (28 atoms, 56 k-points, spin-polarised): from 37 s (bands at 25 k-points) to 55 s (bands at 36 k-points) on 16 vCPUs (AMD EPYC), summing to 2.4 min.", "Together these used 3.5 vCPU-hours."]}}